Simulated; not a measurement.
{"molecule": "MnOF2", "what": "The cross section and rate for the ionisation of difluorooxomanganese by electrons, with its polarisability, in the gas", "formula": "F2MnO", "about": "Each species is calculated as one molecule in vacuum, in its lowest form found. Molecules are chosen to fill series, and some have never been made.", "series": ["The ions of MOF2, in the gas", "The ions of Mn(O)X2, in the gas", "The ions of MnOFₙ, in the gas"], "method": {"structure": "The lowest form found of the neutral, a quartet, from starts that the learned potential OrbMol-v2 proposed. It was relaxed in ωB97X-D3(BJ), in PySCF.", "cross_section": "The binary-encounter-Bethe (BEB) model of Kim and Rudd (Phys. Rev. A 50, 3954), a formula with no fitted constant, on the binding and kinetic energies of Hartree–Fock orbitals from PySCF 2.15.1. Those are in def2-TZVP. The level with the largest share (91%) of the orbital that ωB97X-D3(BJ)'s ion lacks is moved to ωB97M-V's vertical ionisation energy, as is any that lies above that, and the others keep Hartree–Fock's energies, which are often too deep. The rates depend strongly on those levels, so they're rougher than the peak. It's the total over all the ions that a collision gives, but leaves out excitation followed by autoionisation. Orbitals of like energies are listed together. Atoms beyond Ne have that basis uncontracted, and SBKJC core potentials, after Huo and Kim (Chem. Phys. Lett. 319, 576). Ionisation from those cores is left out.", "on_G₀W₀'s_levels": "The same sum, on ωB97X-D3(BJ)'s orbitals in that basis, with their binding energies from PySCF's G₀W₀ (density-fitted, by analytic continuation), and with no level moved. Each estimates a band of the photoelectron spectrum, without spin–orbit coupling, though beyond about 20 eV a real band often breaks up into satellites. Levels that DFT puts deeper than 40 eV only keep DFT's energies, and are marked so. A level's make-up is Löwdin's, in the free atoms' orbitals. Each spin has levels of its own, which only roughly stand for the ion's multiplets.", "dipole_and_polarisability": "ωB97M-V without its VV10 term, in PySCF, with all electrons in x2c-TZVPPall and diffuse functions. The polarisability is the electronic part alone, from the dipole in small static fields."}, "checks_against_measurements": ["On 1 measured peak cross section of a transition metal's compound, BEB on Hartree–Fock's levels is off by 0.30 Å² (2.0%), but that is too few to judge. BEB on G₀W₀'s levels is off by 9.7%.", "The rates, and the cross sections away from the peak, aren't checked.", "On 23 measured first photoelectron bands of transition metals' compounds (mostly closed shells), G₀W₀ is off by a mean of 0.25 eV (2.6%) and at most 0.7 eV, which passes the limit of 5% that was set beforehand. Their deeper levels aren't checked.", "On 16 measured polarisabilities (of hydrides, halides, three metallocenes and OsO4), ωB97M-V is off by a mean of 0.31 Å³ (3.6%), which passes the limit of 6% that was set beforehand, as do its trends. It had no case like this one, so this counts as unchecked."], "doubts": ["Some of these results are doubtful; see the notes after them."], "vertical_ionisation_energy_eV": {"ωB97M-V": 11.75, "PBE0-D3(BJ)": 11.63, "r²SCAN-D4": 11.12, "B2GP-PLYP-D3(BJ)": 11.26, "CCSD(T)": 11.54}, "Hartree–Fock_orbitals_[binding_eV,kinetic_eV,electrons]": [[13.7, 91.5, 1], [15.1, 114.4, 1], [15.3, 107.8, 1, "moved to the ionisation energy"], [15.8, 110.0, 1], [16.4, 80.6, 3], [16.7, 80.7, 2], [16.7, 93.3, 1], [17.1, 76.5, 1], [17.4, 87.2, 1], [17.9, 83.8, 1], [18.5, 65.8, 1], [18.9, 101.1, 1], [19.4, 144.4, 1], [20.2, 68.6, 1], [21.0, 152.2, 2], [21.4, 78.8, 1], [21.9, 148.3, 1], [34.6, 85.5, 1], [39.8, 91.8, 1], [41.4, 106.0, 4], [64.7, 92.4, 2], [66.5, 90.3, 1], [77.8, 94.9, 3], [104.1, 50.6, 1], [114.6, 51.4, 1], [563.6, 794.5, 2], [714.1, 1013.4, 4]], "BEB_cross_section_Å²": {"12 eV": 0.00459, "15 eV": 0.0843, "20 eV": 0.68, "30 eV": 2.38, "50 eV": 4.32, "70 eV": 5.2, "100 eV": 5.7, "200 eV": 5.44, "500 eV": 3.74, "1000 eV": 2.43}, "its_peak": {"eV": 124, "Å²": 5.78}, "BEB_rate_coefficient_for_Maxwellian_electrons_m³_per_s": {"kT = 2 eV": {"value": 1.7e-17, "with_the_methods'_highest_and_lowest_ionisation_energies": [1.7e-17, 2.1e-17]}, "kT = 3 eV": {"value": 2.5e-16, "with_the_methods'_highest_and_lowest_ionisation_energies": [2.5e-16, 2.8e-16]}, "kT = 5 eV": {"value": 2.8e-15, "with_the_methods'_highest_and_lowest_ionisation_energies": [2.8e-15, 2.9e-15]}, "kT = 10 eV": {"value": 2.3e-14, "with_the_methods'_highest_and_lowest_ionisation_energies": [2.3e-14, 2.3e-14]}}, "on_G₀W₀'s_levels": {"G₀W₀_levels_[binding_eV,kinetic_eV,electrons,make-up]": [[11.7, 124.0, 1, "63% O 2p, 29% Mn 3d"], [13.2, 125.0, 1, "44% Mn 3d, 29% F 2p"], [13.3, 146.1, 1, "58% F 2p, 41% Mn 3d"], [13.7, 85.2, 1, "45% O 2p, 43% F 2p"], [14.1, 74.7, 2, "62% O 2p, 28% F 2p"], [14.9, 83.6, 1, "53% F 2p, 41% O 2p"], [14.9, 100.5, 1, "62% F 2p"], [15.3, 82.2, 5, "86% F 2p"], [16.0, 84.1, 1, "50% F 2p, 31% O 2p"], [16.5, 91.0, 2, "68% F 2p"], [16.5, 109.1, 1, "37% Mn 3d, 34% F 2p"], [16.7, 127.8, 2, "63% Mn 3d, 26% F 2p"], [17.3, 109.7, 2, "52% F 2p, 38% Mn 3d"], [30.2, 88.0, 2, "86% O 2s"], [36.4, 108.1, 4, "93% F 2s"], [59.2, 93.2, 1, "100% Mn 3p", "DFT's"], [61.1, 92.0, 2, "98% Mn 3p", "DFT's"], [64.8, 94.2, 3, "99% Mn 3p", "DFT's"], [93.3, 50.6, 1, "98% Mn 3s", "DFT's"], [97.3, 51.2, 1, "98% Mn 3s", "DFT's"], [525.2, 793.9, 2, "100% O 1s", "DFT's"], [673.9, 1012.9, 4, "100% F 1s", "DFT's"]], "BEB_cross_section_Å²": {"12 eV": 0.00465, "15 eV": 0.156, "20 eV": 1.32, "30 eV": 3.38, "50 eV": 5.6, "70 eV": 6.55, "100 eV": 7.04, "200 eV": 6.57, "500 eV": 4.44, "1000 eV": 2.86}, "its_peak": {"eV": 116, "Å²": 7.08}, "BEB_rate_coefficient_for_Maxwellian_electrons_m³_per_s": {"kT = 2 eV": 3.3e-17, "kT = 3 eV": 4.6e-16, "kT = 5 eV": 4.6e-15, "kT = 10 eV": 3.2e-14}, "agreement": "Its first level, at 11.72 eV, is within 1% of ωB97M-V's vertical ionisation energy. Its peak is 23% above that on Hartree–Fock's levels, and its rate at kT = 3 eV is 81% above theirs."}, "in_ωB97M-V": {"dipole_moment_D": 0.09, "mean_polarisability_Å³": 4.77}, "atoms_in_ωB97X-D3(BJ)_Å": "Mn 0.000 0.000 0.000; O -0.330 0.704 -1.339; F -1.236 -0.076 1.206; F 1.584 -0.662 0.204", "notes_on_the_results": {"doubts": ["In the reference determinant of CCSD(T), MnOF2 is a mixture of spins (⟨S²⟩ is 4.24, against 3.75 for a pure quartet), which makes CCSD(T) and B2GP-PLYP-D3(BJ) less sure.", "In ωB97M-V, MnOF2⁺ at the neutral's structure is a mixture of spins (⟨S²⟩ is 2.53, against 2.00 for a pure triplet), and no energy is corrected for that."]}, "run_times": ["ωB97X-D3(BJ) relaxations of a neutral species, with its vibrations, and its single points in four functionals and with spin–orbit coupling, and its ions at that structure, its Hartree–Fock orbitals and its dipole in small fields, in PySCF (4 atoms): 532 s on 4 vCPUs (AMD EPYC).", "ωB97X-D3(BJ) single points of a neutral and its cation, with the neutral's Hartree–Fock orbitals and G0W0 levels, in PySCF (4 atoms): 55 s on 4 vCPUs (AMD EPYC)."]}